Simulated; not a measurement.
{"guest": "N", "face": "ZrSi₂(021)", "about": "N on the face and between the atoms under it. That bears on whether it gathers at the face of a growing film of ZrSi2, or is buried in it. The face was cut from the crystal with a = 3.70, b = 14.79, c = 3.67 Å, with Si outermost.", "coverage": "3 N atoms in the cell, or 4.9 on each nm². One goes under the face while the others stay on their sites.", "method": "Plane-wave PAW DFT in VASP 6.6.1, with its usual datasets at 450 eV. rev-vdW-DF2 made the structures, from the proposals of the learned potential PET-MAD. RPBE, BEEF-vdW and r²SCAN+rVV10 are single points on those, with all lengths scaled to each one's own lattice. The face is an ideal one, in a small cell with no other defect, and energies are electronic unless they say otherwise. The slab is Zr16Si32, 12.2 Å thick with its lowest 16 atoms held, in a cell of 0.61 nm² by 25.7 Å. Its k-mesh is 3×3 for structures and 4×5 shifted for energies, which are extrapolated from a Gaussian smearing of 0.2 eV, and have a dipole correction. The slab's runs have no spin, and each state was tested for a magnet from one start in rev-vdW-DF2. Against rev-vdW-DF2's, lengths are +0.7% in RPBE, +0.0% in BEEF-vdW, -0.2% in r²SCAN+rVV10. A depth is measured from the surface that a ball of radius 4 Å traces as it rolls over the film's nuclei. An atom is on the face where that is negative, shallow down to 2.58 Å, and deep from there to 5.16 Å.", "search": "PET-MAD relaxed 64 layers on the lone atom's sites, and DFT 3 of them. The layer is the lowest whose atoms all stay apart and on the face. The atom that goes under is PET-MAD's most weakly bound, among those whose removal moves no other by over 0.9 Å, if there are any. PET-MAD relaxed 480 starts of that atom, on the face and under it, and found 118 minima that leave the other atoms on their sites. DFT relaxed the lowest few of each zone, and also started in up to three shallow holes where PET-MAD has no minimum. A zone's state is the lowest that ended there. Any structure in which whole planes of the film had slid was set aside, even if lower, since these values are for the unfaulted film. PET-MAD then tried 96 bands between near minima, and 48 pushes of the atom. A top is the highest saddle that DFT converged on the lowest route that was found between two states, and was followed down on both sides. A route may begin at any site on the face whose depth is less than −0.8 Å, since moves along the face are taken to be easier. A lower state or route may exist, and a hop this near the face needn't have the bulk's barrier.", "known_errors": ["Our check against measurements, mostly quoted ones, had only lone atoms in pure metals, with no halogen and only two on a lattice site. It added the interstitials' zero-point energies. For the deepest H's energy against the enthalpy of solution in the bulk, in 14 cases (H), rev-vdW-DF2 was off by a mean 0.11 eV (24% of their mean size), and by 21% in the changes between them, which met our mark. The first figure is 42% in RPBE, 52% in BEEF-vdW and 23% in r²SCAN+rVV10. For the face's state against the deepest, beside the enthalpy of segregation, in 15 cases (C, S, Si and H), rev-vdW-DF2 was off by a mean 0.29 eV (23% of their mean size), and by 56% in the changes between them, which missed our mark. The first figure is 25% in RPBE, 25% in BEEF-vdW and 30% in r²SCAN+rVV10. Those on a lattice site were off by 0.70 eV (50%) and 0.75 eV (79%), against measurements that we had marked beforehand as weak.", "For the barriers against measured ones, most of which are of diffusion in the bulk and were set beside the inner hop's, in 15 cases (C, H, N and O), rev-vdW-DF2 was off by a mean 0.24 eV (18% of their mean size), and by 34% in the changes between them, which missed our mark. The first figure is 17% in RPBE, 19% in BEEF-vdW and 19% in r²SCAN+rVV10.", "In random samples, the differences between a case's states and tops moved by a mean 0.01 eV (1% of their mean size) and at most 0.10 eV, in 174 cases, with two more k-points each way in rev-vdW-DF2. Lone atoms' formation energies then moved by a mean 0.01 eV (1% of their mean size) and at most 0.14 eV, in 171 cases. The Bader charges' grid wasn't tested.", "Our DFT code, a second code with its own datasets, differed on the energies between states and tops by a mean 0.02 eV (1% of their mean size) and at most 0.14 eV, in 122 cases, and in r²SCAN+rVV10 by a mean 0.02 eV (1% of their mean size) and at most 0.15 eV, in 122 cases. It didn't repeat the formation energies.", "On lattice sites, a larger slab moved those differences in rev-vdW-DF2 by a mean 0.11 eV (13% of their mean size) and at most 0.53 eV, in 18 cases, and the formation energies by a mean 0.09 eV (5% of their mean size) and at most 0.59 eV, in 20 cases.", "Between the atoms, a larger slab moved those differences in rev-vdW-DF2 by a mean 0.08 eV (4% of their mean size) and at most 0.37 eV, in 9 cases, and the formation energies by a mean 0.05 eV (4% of their mean size) and at most 0.20 eV, in 9 cases.", "With three times the starts, on the same potential, 1 of 119 states and 1 of 15 tops were new or over 0.05 eV lower."], "states": {"on the face": {"mean_formation_energy_eV": {"from": "NH3 less 3/2 H2, in the gas", "rev-vdW-DF2": -0.11, "RPBE": 0.34, "BEEF-vdW": 0.05, "r²SCAN+rVV10": 0.01, "range": "0.45 eV, 353% of their mean size", "signs": "differ"}, "in_rev-vdW-DF2": {"depth_Å": -0.32, "height_over_the_clean_face's_outermost_atoms_Å": 0.33, "nearest_neighbours_Å": {"Si": [1.77, 1.79], "Zr": [2.26, 2.34]}, "nearest_other_guest_Å": 2.65, "bader_charge_e": -2.03, "largest_move_of_a_film_atom_Å": 0.7, "strain_energy_of_the_film_without_its_guests_on_the_structures_mesh_eV": 2.05, "wavenumbers_cm-1": "322 370 772", "it_and_its_neighbours_Å": "N 0.00 0.00 0.33; Si 0.55 -1.67 0.53; Si -0.44 1.73 0.44; Zr 1.48 0.23 -1.35; Zr -2.00 -0.22 -0.86; N -2.16 1.54 0.40; N 2.26 -1.48 0.13"}}, "shallow": {"energy_over_that_on_the_face_eV": {"rev-vdW-DF2": 0.13, "RPBE": 0.18, "BEEF-vdW": 0.2, "r²SCAN+rVV10": 0.21, "range": "0.08 eV, 44% of their mean size", "signs": "agree"}, "in_rev-vdW-DF2": {"depth_Å": 0.09, "height_over_the_clean_face's_outermost_atoms_Å": -1.19, "nearest_neighbours_Å": {"Si": [1.81, 1.88], "Zr": [2.16, 2.16]}, "nearest_other_guest_Å": 4.11, "bader_charge_e": -2.02, "largest_move_of_a_film_atom_Å": 0.5, "strain_energy_of_the_film_without_its_guests_on_the_structures_mesh_eV": 1.76, "wavenumbers_cm-1": "358 580 629", "it_and_its_neighbours_Å": "N 0.00 0.00 -1.19; Si -1.60 -0.46 -1.90; Si 1.59 0.33 -2.14; Zr 0.68 -2.03 -0.87; Zr -0.14 2.13 -0.87; N 1.46 -3.44 0.50; N 4.07 0.90 0.10"}}, "deep": {"energy_over_that_on_the_face_eV": {"rev-vdW-DF2": 1.97, "RPBE": 2.0, "BEEF-vdW": 2.08, "r²SCAN+rVV10": 2.12, "range": "0.15 eV, 7% of their mean size", "signs": "agree"}, "in_rev-vdW-DF2": {"depth_Å": 3.09, "height_over_the_clean_face's_outermost_atoms_Å": -3.98, "nearest_neighbours_Å": {"Si": [1.72, 1.84], "Zr": [2.13, 2.17]}, "nearest_other_guest_Å": 5.68, "bader_charge_e": -2.04, "largest_move_of_a_film_atom_Å": 0.42, "strain_energy_of_the_film_without_its_guests_on_the_structures_mesh_eV": 1.68, "wavenumbers_cm-1": "329 583 740", "it_and_its_neighbours_Å": "N 0.00 0.00 -3.98; Si 1.62 0.14 -3.41; Si -1.65 -0.39 -3.26; Zr -0.89 1.83 -4.61; Zr 0.00 -2.08 -4.59; N 3.28 -1.15 0.52; N -2.65 3.17 0.18"}}}, "barriers": {"rates": "By transition-state theory for one atom, at kT/h over the highest in free energy of the top and the two states, with no tunnelling or count of equivalent paths. Only that atom vibrates, harmonically and as in rev-vdW-DF2, with modes under 50 cm⁻¹ raised to that. At a top it has the two modes across its own motion.", "°C": [200, 300, 400], "from the face to the shallow state": {"route": "PET-MAD's route has 2 saddles, of which DFT tried the highest 2. DFT tried the tops of 3 routes.", "inward": {"rev-vdW-DF2_zero_point_change_to_the_top_eV": -0.03, "rev-vdW-DF2_prefactor_at_300_°C_per_s": "6.6e+12"}, "outward": {"rev-vdW-DF2_zero_point_change_to_the_top_eV": -0.03, "rev-vdW-DF2_prefactor_at_300_°C_per_s": "8.3e+12"}, "top_in_rev-vdW-DF2": {"height_over_the_clean_face's_outermost_atoms_Å": -0.32, "nearest_neighbours_Å": {"Si": [1.74, 1.87], "Zr": [2.09]}, "nearest_other_guest_Å": 3.48, "bader_charge_e": -1.97, "largest_move_of_a_film_atom_Å": 0.33, "strain_energy_of_the_film_without_its_guests_on_the_structures_mesh_eV": 1.38, "wavenumbers_cm-1": "453 570", "it_and_its_neighbours_Å": "N 0.00 0.00 -0.32; Si -1.11 -1.33 -0.53; Si -0.76 0.86 -1.80; Zr 1.80 -0.86 -0.92; N 2.42 -2.39 0.39; N -3.49 1.94 0.17"}, "minima_on_its_two_sides_in_rev-vdW-DF2": {"outer": {"is": "on the face", "eV_against_the_top_on_the_structures_mesh": -0.01}, "inner": {"is": "on the face", "depth_Å": -0.08, "eV_against_the_top_on_the_structures_mesh": -0.4}}}, "from the shallow state to the deep state": {"route": "PET-MAD's route has 5 saddles, of which DFT tried the highest 3. DFT tried the tops of 3 routes.", "inward": {"barrier_eV": {"rev-vdW-DF2": 2.38, "RPBE": 2.34, "BEEF-vdW": 2.37, "r²SCAN+rVV10": 2.5, "range": "0.16 eV, 7% of their mean size"}, "rev-vdW-DF2_zero_point_change_to_the_top_eV": -0.03, "rev-vdW-DF2_prefactor_at_300_°C_per_s": "9.9e+12", "log10_rate_constant_per_s": {"rev-vdW-DF2": [-12.1, -7.7, -4.6], "RPBE": [-11.7, -7.4, -4.3], "BEEF-vdW": [-12.0, -7.6, -4.5], "r²SCAN+rVV10": [-13.4, -8.8, -5.5], "range": [1.7, 1.4, 1.2]}}, "outward": {"barrier_eV": {"rev-vdW-DF2": 0.54, "RPBE": 0.53, "BEEF-vdW": 0.5, "r²SCAN+rVV10": 0.6, "range": "0.10 eV, 18% of their mean size"}, "rev-vdW-DF2_zero_point_change_to_the_top_eV": -0.03, "rev-vdW-DF2_prefactor_at_300_°C_per_s": "1.0e+13", "log10_rate_constant_per_s": {"rev-vdW-DF2": [7.5, 8.5, 9.2], "RPBE": [7.7, 8.7, 9.3], "BEEF-vdW": [8.0, 8.9, 9.6], "r²SCAN+rVV10": [7.0, 8.0, 8.8], "range": [1.0, 0.9, 0.8]}}, "top_in_rev-vdW-DF2": {"depth_Å": 3.17, "height_over_the_clean_face's_outermost_atoms_Å": -4.17, "nearest_neighbours_Å": {"Si": [1.68], "Zr": [2.03, 2.42]}, "nearest_other_guest_Å": 5.65, "bader_charge_e": -1.74, "largest_move_of_a_film_atom_Å": 0.78, "strain_energy_of_the_film_without_its_guests_on_the_structures_mesh_eV": 2.14, "wavenumbers_cm-1": "270 855", "it_and_its_neighbours_Å": "N 0.00 0.00 -4.17; Si 1.31 -0.65 -3.34; Zr -1.54 1.25 -4.61; Zr -0.59 -2.31 -4.58; N 2.70 -1.68 0.51; N -3.25 2.68 0.20"}, "minima_on_its_two_sides_in_rev-vdW-DF2": {"outer": {"is": "deep", "depth_Å": 2.64, "eV_against_the_top_on_the_structures_mesh": -0.41}, "inner": {"is": "deep", "depth_Å": 3.08, "eV_against_the_top_on_the_structures_mesh": -0.53}}}}, "doubts": ["Some of these results are doubtful; see the notes after them."], "notes_on_the_results": {"doubts": ["The top before the deep state may be too high, as another route couldn't be settled in DFT. Its proposed saddle didn't converge."]}, "run_times": ["rev-vdW-DF2 single points on a crystal at several volumes in VASP (6 atoms): 877 s on 16 vCPUs (AMD EPYC).", "RPBE single points on a crystal at several volumes in VASP (6 atoms): 248 s on 16 vCPUs (Intel Xeon).", "BEEF-vdW single points on a crystal at several volumes in VASP (6 atoms): 932 s on 16 vCPUs (Intel Xeon).", "r²SCAN+rVV10 single points on a crystal at several volumes in VASP (6 atoms): 2,069 s on 16 vCPUs (AMD EPYC).", "a search with the learned potential PET-MAD, 9 runs (48 to 51 atoms): 13 to 3,489 s each on 16 vCPUs (AMD EPYC, Intel Xeon).", "rev-vdW-DF2 relaxation of a slab in VASP, with the learned potential PET-MAD choosing the steps, 21 runs (48 to 51 atoms): 345 to 1,610 s each on 16 vCPUs (AMD EPYC, Intel Xeon).", "rev-vdW-DF2 single point on a slab in VASP, with Bader's charges by critic2, 9 runs (48 to 51 atoms): 431 to 730 s each on 16 vCPUs (AMD EPYC, Intel Xeon).", "RPBE, BEEF-vdW and r²SCAN+rVV10 single points on a slab in VASP, 6 runs (48 to 51 atoms): 1,363 to 3,002 s each on 16 vCPUs (AMD EPYC, Intel Xeon).", "rev-vdW-DF2 test for spin in VASP (48 atoms): 939 s on 16 vCPUs (AMD EPYC).", "rev-vdW-DF2 test for spin, force constants of a guest, and single point without it in VASP, 5 runs (51 atoms): 1,120 to 7,198 s each on 16 vCPUs (AMD EPYC, Intel Xeon).", "rev-vdW-DF2 search for a saddle in VASP, with the learned potential PET-MAD choosing the steps, 13 runs (51 atoms): 651 to 2,510 s each on 16 vCPUs (AMD EPYC, Intel Xeon).", "rev-vdW-DF2 relaxations from a saddle's two sides in VASP, with the learned potential PET-MAD choosing the steps, 3 runs (51 atoms): 1,394 to 3,189 s each on 16 vCPUs (AMD EPYC, Intel Xeon).", "rev-vdW-DF2 relaxation of a molecule, and its single points in four functionals, in VASP, 2 runs (2 to 4 atoms): 132 to 197 s each on 16 vCPUs (AMD EPYC, Intel Xeon)."]}